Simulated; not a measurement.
{"formula": "MoSe2", "space_group": "P6_3/mmc", "property": "point defect", "of": {"defect": "Nb on Mo's site"}, "method": {"name": "r²SCAN+rVV10 supercell at one k-point, searched from several starting structures in PBEsol, corrected for its size, and set against HSE06's band edges, with the energies of the states that are stable or nearly so from a larger supercell of 114 atoms", "program": "VASP 6.6.1, with our DFT code for the band edges and the permittivity, and pydefect 0.10.1 for the correction", "known_error": "Twenty-four acceptors' levels were 0.26 eV from measured ones on average, and mostly too deep; formation energies were 0.5 eV off for Schottky and Frenkel pairs, nearly all in halides, and a like calculation of neutral oxygen vacancies was 0.8 eV off; those tests had no larger supercell, with which 21 acceptors' error fell from 0.22 to 0.16 eV."}, "notes": ["Charges from +1 to −1 were calculated, in a supercell of 54 atoms whose images lie 9.9 Å apart. There, at one mean-value k-point, away from Γ, VASP relaxed nine defect structures with PBEsol, and then, with r²SCAN+rVV10, the best at each charge that the defect held. A relaxation stops, often at its first step in the second functional, once it is predicted to gain under 4 meV more in the first or 8 meV in the second, and that gain is counted. One that runs out of steps may have up to 50 meV left. The size correction (after Kumagai and Oba) uses a static permittivity of 6.8 to 16.4 by axis.", "Where Nb has a partly filled d or f shell, its levels are less sure, since r²SCAN misplaces such a shell.", "Only the nearest neighbours are listed, so longer bonds may be left out."], "caution": "Some of these results are doubtful; see the notes after them.", "structure": {"cell": {"a": 3.305, "c": 13.092}, "sites": [["Mo", "2c", "1/3", "2/3", 0.25], ["Se", "4f", "1/3", "2/3", 0.6234]], "relaxed_in": "r²SCAN+rVV10", "starting_structure": "a calculated one from the Materials Project"}, "values": {"host_band_gap_eV": 1.39, "stable_charges": [0, -1], "transition_levels": [{"charges": "0/-1", "above_valence_band_eV": 0.08, "below_conduction_band_eV": 1.31, "kind": "shallow acceptor"}], "formation_energy_with_fermi_level_at_valence_band_top_eV": {"0": 0.34, "-1": 0.43}, "formation_energy_with_fermi_level_in_mid_gap_eV": -0.27, "growth_for_these_energies": {"favours_the_defect": "most", "chemical_potentials_from_elements_at_0_K_eV": {"Nb": -1.6, "Mo": -0.83}, "in_equilibrium_with": ["solid NbSe₂ from the Materials Project"]}}, "ground_state": {"method": "r²SCAN+rVV10", "program": "our DFT code", "energy_above_hull_meV_per_atom": 0, "magnetic_order": "none"}, "notes_on_the_results": {"notes": ["Aligned by the mean electrostatic potential, HSE06's valence-band top lies 0.22 eV below r²SCAN+rVV10's, and its conduction-band bottom 0.20 eV above r²SCAN+rVV10's, whose gap is 0.98 eV with the supercell's settings. Unless it is said below, a deep level stays put while those edges move, so its depth changes by that edge's shift.", "With r²SCAN+rVV10, VASP also relaxed the states that are stable or nearly so in a larger supercell, of 114 atoms whose images lie 14.4 Å apart, and corrected them likewise. That changed their energies by −0.07 eV at +1, −0.06 eV at 0 and −0.06 eV at −1. The results include those changes, while the structures and any other state's energy are the first cell's. Counting from the valence-band top, the first cell alone gave (0/−1) shallow, about 0.083 eV from the valence-band top by a hydrogen-like model.", "The level (0/−1) is shallow: no deeper state of its hole was found by a search that began in PBEsol, and a hydrogen-like model with a calculated band mass of 0.92 free-electron masses binds it by roughly 0.083 eV.", "At a charge of −1, it has 6 Se at 2.57 Å, where Mo had 6 Se at 2.53 Å.", "With the Fermi level at the valence-band top, the formation energy is 0.56 eV at a charge of +1. By these runs that charge is never stable, and in a larger cell the defect may not keep it.", "With the Fermi level less than 0.97 eV below the conduction-band bottom its energy is below zero, so it would form until it had pushed the Fermi level back.", "The remaining notes are on the crystal's structure and ground state.", "At its size, the gap in r²SCAN+rVV10 is typically 20 to 40% too narrow, by our tests, and can be under half the real one."]}, "run_times": {"this_property": ["Our DFT code, r²SCAN single point, 2 runs (6 atoms): 9 s (98 k-points) and 13 s (363 k-points) on 4 vCPUs (Intel Xeon).", "Our DFT code, r²SCAN single point with band energies, 3 runs (6 atoms): from 6 s (243 k-points, bands at 4 k-points) to 12 s (98 k-points, bands at 18 k-points) on 4 vCPUs, summing to 26 s.", "Our DFT code, HSE06 single point with band energies (6 atoms, 128 k-points, bands at 3 k-points): 28 s on 16 vCPUs (AMD EPYC).", "Our DFT code, r²SCAN DFPT Γ-point phonons, permittivity and Born charges with their ground state (6 atoms, 300 k-points, 300-point k-mesh for the density and further k-points of its own for the field's response): 25 s on 16 vCPUs (AMD EPYC).", "pydefect, finite-size charge corrections, 11 runs: 2 to 3 s each on 4 vCPUs (AMD EPYC), summing to 25 s.", "Its runs, timed or not, include those on the perfect crystal, and any on an element, but not those behind its hull of competing phases."]}}